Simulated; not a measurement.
{"formula": "Na2CaMnBr6", "space_group": "R3", "property": "effective masses", "method": {"name": "r²SCAN+U+rVV10 without spin–orbit coupling or phonons, as the bare bands' conductivity masses, averaged over each edge's carriers at 300 K", "program": "The DFT code and BoltzTraP2 26.3.1"}, "notes": ["A carrier's mass is the harmonic mean over directions.", "The distance to the next band is the least at one k-point, among the states within 0.1 eV of the edge.", "The moments are held in their order, which a real crystal may have lost at 300 K. Another order, even of nearly the same energy, can halve or double a heavy mass.", "Values are capped at 50 mₑ. A heavier mass is only rough, and the interpolation's noise can make it far too light.", "These masses can depend strongly on the U, and with the same U two codes differed by a quarter in one of our tests. Real carriers in such a crystal may hop as small polarons, which are left out.", "The remaining notes are on the crystal's structure and ground state.", "In our tests on five chlorides and bromides, the gap in r²SCAN with a U was up to 1.5 eV too narrow.", "r²SCAN+U+rVV10 can choose the wrong magnetic order, or give one to a crystal that really has none."], "caution": "Some of these results are doubtful; see the notes after them.", "values": {"electron_mass_mₑ": 28, "electron_masses_by_direction_mₑ": {"in the ab plane": 22, "along c": "over 50"}, "electron_density_of_states_mass_mₑ": 17, "effective_density_of_conduction_states_at_300_K_per_cm3": 1.7e+21, "distance_to_the_next_conduction_band_of_its_spin_eV": 0.02, "hole_mass_mₑ": 27, "hole_masses_by_direction_mₑ": {"in the ab plane": 26, "along c": 29}, "hole_density_of_states_mass_mₑ": 22, "effective_density_of_valence_states_at_300_K_per_cm3": 2.6e+21, "distance_to_the_next_valence_band_of_its_spin_eV": 0.0}, "structure": {"cell": {"a": 7.166, "c": 19.231}, "sites": [["Na", "3a", 0, 0, 0], ["Na", "3a", 0, 0, 0.4977], ["Ca", "3a", 0, 0, 0.1956], ["Mn", "3a", 0, 0, 0.694], ["Br", "9b", 0.0013, 0.3668, 0.4346], ["Br", "9b", 0.0421, 0.6836, 0.2727]], "relaxed_in": "r²SCAN+U+rVV10 (U = 1.7 eV on Mn)", "starting_structure": "a calculated one from the Alexandria database"}, "ground_state": {"method": "r²SCAN+U+rVV10", "program": "dft", "energy_above_hull_meV_per_atom": 29, "magnetic_order": "antiferromagnetic", "kind_of_order_is_decided_in_this_method": false}, "notes_on_the_results": {"notes": ["Electrons: 22.3 mₑ in the ab plane and 58 along c, with a harmonic mean of 28.0. Their density-of-states mass, with all bands and valleys, is 16.6 mₑ. At the edge's own wavevector, the next band of its spin lies 0.07 eV higher. Among the states within 0.1 eV of the edge, that vertical distance falls to about 0.02 eV.", "The magnetic cell is twice as large as the crystal's primitive cell. That folds the bands, so the next band can be the same one, brought from another wavevector.", "The remaining notes are on the crystal's structure and ground state.", "The magnetic order is undecided, since the lowest states are too close to rank with confidence. The spins lie 7.2 Å or more apart and hardly couple, so they would be paramagnetic at all but the lowest temperatures.", "The gap depends on the order: in r²SCAN+U+rVV10 and on the same k-points, another state, with a net moment of 5.0 μB per formula unit, has a gap that is 0.20 eV narrower."], "on_the_method": {"known_error": "We have no test on magnets or on bands as narrow as its electrons' and holes', whose masses depend strongly on the functional and the U, and whose real carriers often hop as small polarons."}}, "run_times": {"this_property": ["r²SCAN+U+rVV10 single point with band energies, 6 runs (20 atoms, 81 k-points, spin-polarised): from 20 s (bands at 1 k-point) to 4.2 min (bands at 320 k-points) on 16 vCPUs (Intel Xeon), summing to 13 min.", "BoltzTraP2, band interpolation and Boltzmann transport (20 atoms, 26 bands, 169 irreducible k-points): 6 s on 4 vCPUs (Intel Xeon).", "Together these used 3.4 vCPU-hours."]}}